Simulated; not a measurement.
{"formula": "Mg5CdO6", "space_group": "C2/m", "property": "lattice thermal conductivity", "of": {"temperature_K": 600}, "method": {"name": "the phonons' Boltzmann equation with three-phonon, four-phonon and isotope scattering, and wave-like tunnelling between branches, on forces from r²SCAN", "program": "The DFT code, phono3py 4.13 and FourPhonon 1.3, with our own scripts for the force constants", "known_error": "In our test of r²SCAN near 300 K on 7 crystals with such strongly damped phonons, it was typically a factor of 1.4 from the measured value, and mostly too low."}, "notes": ["Mg and Cd are ordered here on sites with like surroundings, over which a real sample may mix them at random. The conductivity is the ordered model's. Scattering by disorder is left out, so the disordered alloy's may be several times lower, above all where it mixes unlike masses.", "The conductivity is a mean over directions, for the perfect lattice as it is at 0 K, whether or not that survives to this temperature.", "The force constants were fitted to the forces in 118 randomly displaced supercells, with Born charges found by perturbation theory with r²SCAN.", "The strongest bonds set the cubic forces' share, which says little of a loosely held atom.", "The carriers' medians are weighted by the heat that each mode carries, and that of the free path needn't be the product of the other two. These medians follow whichever modes still carry the heat, so more scattering can raise them.", "Branches are counted from the lowest at each wavevector.", "The phonons' mesh has 810 wavevectors, and a listed mode's share of the heat is that of all its equivalent wavevectors together. The modes nearest Γ also stand for the longer waves that the mesh misses, so their shares, and those of the lowest frequencies, depend on the mesh.", "Tunnelling between branches is in the conductivity, and is left out of the shares of the heat and of the medians.", "The grains' walls are taken to scatter every phonon. The values by axis within one grain have the bulk crystal's tunnelling.", "This cell is nearly made up of copies of a smaller one, whose branches it folds together, so tunnelling's share isn't settled. In our test, on structures that a learned potential relaxed and with its forces, practically pure MgO, Si and AlN in cells of 16 to 64 atoms got 11 to 25% less conductivity than in their own cells, and up to 22% of it counted as tunnelling, against under 1%.", "An element's sites are numbered in the order in which the structure lists them.", "Wavevectors q are in the reciprocal axes of the conventional cell.", "The remaining notes are on the crystal's structure and ground state.", "The gap in r²SCAN is typically 20 to 30% too narrow, by our tests."], "caution": "Some of these results are doubtful; see the notes after them.", "structure": {"cell": {"a": 5.284, "b": 9.145, "c": 5.275, "beta": 109.63}, "sites": [["Mg", "2a", 0, 0, 0], ["Mg", "4g", 0, 0.3331, 0], ["Mg", "4h", 0, 0.1675, 0.5], ["Cd", "2d", 0, 0.5, 0.5], ["O", "4i", 0.2371, 0, 0.7657], ["O", "8j", 0.2373, 0.1761, 0.2434]], "relaxed_in": "r²SCAN", "starting_structure": "a calculated one from the Alexandria database"}, "values": {"conductivity_W_per_m_K": 4.6, "conductivity_by_axis_W_per_m_K": {"a": 4.8, "b": 4.2, "c": 5.0}, "isotopically_pure_conductivity_W_per_m_K": 4.7, "conductivity_in_100_nm_grains_W_per_m_K": 3.6, "conductivity_by_axis_within_one_100_nm_grain_W_per_m_K": {"a": 3.7, "b": 3.1, "c": 3.9}, "frequency_below_which_heat_is_carried_in_100_nm_grains_cm-1": {"50%": 115, "90%": 377}, "percent_of_heat_by_the_lowest_three_branches_in_100_nm_grains": 60, "lattice_thermal_diffusivity_mm2_per_s": 1.2, "isochoric_heat_capacity_MJ_per_m3_K": 3.87, "heat_carriers": {"median_free_path_nm": 17, "median_speed_km_per_s": 4.4, "median_lifetime_ps": 3.4, "percent_of_heat_capacity_that_carries_half_the_heat": 0.4}, "frequency_below_which_heat_is_carried_cm-1": {"50%": 87, "90%": 330}, "percent_of_heat_by_frequency_cm-1": {"0 to 50": 18, "50 to 100": 40, "100 to 150": 14, "150 to 200": 3, "200 to 250": 8, "250 to 300": 6, "300 to 350": 3, "350 to 400": 3, "400 to 450": 3, "over 450": 3}, "percent_of_heat_by_branch": {"1": 14, "2": 37, "3": 21, "4": 2, "5": 3, "6": 4, "7 to 36": 20}, "modes_that_carry_the_most_heat": [{"branch": 2, "at": "q = (0, 1/5, 0)", "equivalent_wavevectors": 2, "frequency_cm-1": 37, "speed_km_per_s": 5.0, "lifetime_ps": 55, "percent_of_heat": 5.9}, {"branch": 2, "at": "q = (1/9, 0, −1/9)", "equivalent_wavevectors": 2, "frequency_cm-1": 44, "speed_km_per_s": 4.9, "lifetime_ps": 48, "percent_of_heat": 4.9}, {"branch": 3, "at": "q = (0, 0, 1/9)", "equivalent_wavevectors": 2, "frequency_cm-1": 62, "speed_km_per_s": 8.0, "lifetime_ps": 15, "percent_of_heat": 4.1}, {"branch": 2, "at": "q = (0, 1/5, 1/9)", "equivalent_wavevectors": 4, "frequency_cm-1": 54, "speed_km_per_s": 4.9, "lifetime_ps": 22, "percent_of_heat": 3.7}, {"branch": 1, "at": "q = (1/9, 0, −1/9)", "equivalent_wavevectors": 2, "frequency_cm-1": 44, "speed_km_per_s": 4.9, "lifetime_ps": 35, "percent_of_heat": 3.6}, {"branch": 2, "at": "q = (1/9, 1/5, 0)", "equivalent_wavevectors": 4, "frequency_cm-1": 53, "speed_km_per_s": 4.9, "lifetime_ps": 21, "percent_of_heat": 3.5}, {"branch": 3, "at": "q = (1/9, 0, 0)", "equivalent_wavevectors": 2, "frequency_cm-1": 62, "speed_km_per_s": 8.0, "lifetime_ps": 13, "percent_of_heat": 3.4}, {"branch": 3, "at": "q = (0, 1/5, 0)", "equivalent_wavevectors": 2, "frequency_cm-1": 60, "speed_km_per_s": 7.9, "lifetime_ps": 7.6, "percent_of_heat": 2.0}], "heat_capacity_weighted_anharmonic_linewidth_percent_of_frequency": 4.0, "cubic_forces_at_classical_thermal_displacements_percent_of_harmonic": 19, "four_phonon_percent_of_heat_carrying_phonons_scattering": 12, "tunnelling_percent_of_conductivity": null}, "ground_state": {"method": "r²SCAN", "program": "dft", "energy_above_hull_meV_per_atom": 55, "magnetic_order": "none"}, "notes_on_the_results": {"notes": ["The conductivity would be 15% higher without four-phonon scattering, and unchanged in the relaxation-time approximation.", "Our own correction for the longest sound waves, which phono3py's mesh samples poorly, gives 13% of the conductivity.", "Tunnelling isn't calculated again for the mean values without four-phonon scattering, with one isotope of each element and in grains, but is held at 0.95 W/(m K).", "By the fitted force constants, the lowest optical mode at Γ is 165 cm⁻¹, with 57% of its kinetic energy on Cd, 22% on Mg (13% on Mg3) and 21% on O (12% on O1); and the lowest mode of the waves that double the cell, at q = (0, 0, 1/2), is 120 cm⁻¹, moving the atoms mostly along a, with 79% of its kinetic energy on Cd and 13% on Mg (13% on Mg3).", "At 600 K its phonons are strongly damped. Heat then also shifts their frequencies, which is left out, and can change the value by a third or more.", "A separate calculation of its harmonic spectrum, by frozen waves, found no imaginary mode at its own wavevectors."]}, "run_times": {"this_property": ["Drawing of randomly displaced supercells: 2 s on 4 vCPUs (AMD EPYC).", "r²SCAN single point, 34 runs: from 7 s (36 atoms, 24 k-points) to 18 s (60 atoms, 16 k-points) on 16 vCPUs (AMD EPYC), summing to 6.3 min.", "r²SCAN single point, 88 runs: from 8 s (36 atoms, 2×2×2 k-mesh) to 26 s (48 atoms, 12 k-points) on 4 vCPUs (AMD EPYC), summing to 23 min.", "r²SCAN DFPT permittivity and Born charges with their ground state (12 atoms, 100 k-points, further k-points of its own for the field's response): 13 s on 16 vCPUs (AMD EPYC).", "phono3py and FourPhonon, phonon Boltzmann transport with three-phonon scattering and randomly sampled four-phonon processes, after a fit of force constants to given forces (12 atoms, 810 three-phonon q-points): 5.7 min on 16 vCPUs (AMD EPYC).", "Together these used 4.8 vCPU-hours."]}}